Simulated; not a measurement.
{"material": "amorphous La₀.₇P₀.₃O₁.₈ on GaN", "family": "amorphous insulators on GaN and silicon carbide", "design": {"channel": "GaN", "host": "La", "guest": "P", "share": 0.3, "nitrogen": 0}, "what": "one periodic stack of amorphous La₀.₇P₀.₃O₁.₈ and GaN(0001), with two interfaces", "formula": "Ga120La25H18N120O74P11", "method": "Quenched from the melt with the learned potential PET-MAD, and partly relaxed in r²SCAN with the channel's inner planes held. The barriers use this stack's line-up, HSE06 edges for the channel, and dielectric-dependent PBE0 edges for the vibrating glass. The channel is two mirrored halves, whose backs are capped with hydrogen and face each other across a gap.", "check_against_measurements": {"summary": "Barriers for holes were compared with 18 photoemission values from three groups, mostly of simple oxides on GaN. A change of insulator within one group's values was 0.63 eV off, against 1.03 eV for predicting no change, but among the metal oxides alone it was hardly better than predicting no change. Barriers for electrons failed the same check (1.6 eV off, no better than no change), and oxynitrides, the interface's own dipole and the other properties are unchecked.", "properties": {"barrier for holes": {"bar": "missed, with an error in a change of 0.63 eV, where 0.5 was allowed and predicting no change gives 1.03", "least_change_taken_as_resolved": "0.65 eV"}}, "failed": {"barrier for electrons": "an error in a change of 1.63 eV, against a bar of 0.50 and 1.60 for predicting no change"}}, "known_limit": "Against 12 measured cases on GaN and SiC, ten of this method's conduction edges were within about 0.8 eV, as often high as low. MgO's was about 3 eV too low, and that of an oxide of Al and Ti 1.5 eV too high. So a change in the barrier for electrons between insulators was no better than predicting none.", "caveats": ["By our own rule, a cell is partly crystallised if its cations' strongest Bragg peak is over half a perfect crystal's. Glassy ones have 0.15 to 0.4 of it, and some lie between.", "The hybrid's gaps of these glasses can miss those of real films by about 2 eV either way. Silica's is 9.9 eV against a measured 8.9 (Afanas'ev and Stesmans, 2000), and MgO's barriers on GaN are 2.3 eV for holes and 0.1 for electrons, against a measured 1.2 and 2.8 (Supardan and colleagues, 2019)."], "against_photoemission": "This very pair wasn't compared. In the check's La₂O₃ on GaN, the barrier for holes is 0.97 eV below one group's measured value. This design may miss by another amount.", "quench_ps": 13.8, "partly_crystallised": false, "strongest_bragg_peak_of_the_cations": 0.359, "barriers_ev": {"electrons": 2.152, "holes": 0.954}, "r2scan_gap_at_one_k_point_ev": 1.985, "largest_force_left_ev_angstrom": 0.106, "structure_from_learned_potential": {"lattice_angstrom": [[9.567, 5.524, 0.0], [-9.567, 5.524, 0.0], [0.0, 0.0, 46.48]], "sites_fractional": [["Ga", 0.0038, 0.4985, 0.6015], ["Ga", 0.1647, 0.8257, 0.6069], ["Ga", 0.9985, 0.9989, 0.6048], ["Ga", 0.1629, 0.3292, 0.6006], ["Ga", 0.3335, 0.6644, 0.6063], ["Ga", 0.3323, 0.1641, 0.6071], ["Ga", 0.4947, 0.4942, 0.6022], ["Ga", 0.6706, 0.8281, 0.6052], ["Ga", 0.5026, 0.9983, 0.6058], ["Ga", 0.6687, 0.3376, 0.6035], ["Ga", 0.8385, 0.6687, 0.5924], ["Ga", 0.8304, 0.1642, 0.6019], ["N", 0.1691, 0.6653, 0.5902], ["N", 0.3318, 0.9956, 0.5924], ["N", 0.1675, 0.164, 0.5903], ["N", 0.33, 0.4982, 0.5897], ["N", 0.5027, 0.8303, 0.5914], ["N", 0.4973, 0.3283, 0.5899], ["N", 0.666, 0.6611, 0.5885], ["N", 0.8317, 0.9978, 0.5902], ["N", 0.6657, 0.1683, 0.5901], ["N", 0.8382, 0.5, 0.5885], ["N", 0.0056, 0.8358, 0.589], ["N", 0.9972, 0.3299, 0.5879], ["Ga", 0.1682, 0.6677, 0.5482], ["Ga", 0.3335, 0.9998, 0.5495], ["Ga", 0.1678, 0.1661, 0.5482], ["Ga", 0.3326, 0.5008, 0.5477], ["Ga", 0.5, 0.8331, 0.549], ["Ga", 0.4987, 0.3316, 0.5481], ["Ga", 0.6639, 0.6664, 0.5463], ["Ga", 0.8331, 0.9993, 0.5481], ["Ga", 0.6657, 0.166, 0.548], ["Ga", 0.8336, 0.497, 0.5461], ["Ga", 0.0047, 0.8372, 0.5467], ["Ga", 0.9996, 0.3325, 0.5466], ["N", 0.0, 0.5, 0.534], ["N", 0.1667, 0.8333, 0.534], ["N", 0.0, 0.0, 0.534], ["N", 0.1667, 0.3333, 0.534], ["N", 0.3333, 0.6667, 0.534], ["N", 0.3333, 0.1667, 0.534], ["N", 0.5, 0.5, 0.534], ["N", 0.6667, 0.8333, 0.534], ["N", 0.5, 0.0, 0.534], ["N", 0.6667, 0.3333, 0.534], ["N", 0.8333, 0.6667, 0.534], ["N", 0.8333, 0.1667, 0.534], ["Ga", 0.0, 0.5, 0.4919], ["Ga", 0.1667, 0.8333, 0.4919], ["Ga", 0.0, 0.0, 0.4919], ["Ga", 0.1667, 0.3333, 0.4919], ["Ga", 0.3333, 0.6667, 0.4919], ["Ga", 0.3333, 0.1667, 0.4919], ["Ga", 0.5, 0.5, 0.4919], ["Ga", 0.6667, 0.8333, 0.4919], ["Ga", 0.5, 0.0, 0.4919], ["Ga", 0.6667, 0.3333, 0.4919], ["Ga", 0.8333, 0.6667, 0.4919], ["Ga", 0.8333, 0.1667, 0.4919], ["N", 0.1667, 0.6667, 0.4781], ["N", 0.3333, 1.0, 0.4781], ["N", 0.1667, 0.1667, 0.4781], ["N", 0.3333, 0.5, 0.4781], ["N", 0.5, 0.8333, 0.4781], ["N", 0.5, 0.3333, 0.4781], ["N", 0.6667, 0.6667, 0.4781], ["N", 0.8333, 1.0, 0.4781], ["N", 0.6667, 0.1667, 0.4781], ["N", 0.8333, 0.5, 0.4781], ["N", 0.0, 0.8333, 0.4781], ["N", 1.0, 0.3333, 0.4781], ["Ga", 0.1667, 0.6667, 0.436], ["Ga", 0.3333, 1.0, 0.436], ["Ga", 0.1667, 0.1667, 0.436], ["Ga", 0.3333, 0.5, 0.436], ["Ga", 0.5, 0.8333, 0.436], ["Ga", 0.5, 0.3333, 0.436], ["Ga", 0.6667, 0.6667, 0.436], ["Ga", 0.8333, 1.0, 0.436], ["Ga", 0.6667, 0.1667, 0.436], ["Ga", 0.8333, 0.5, 0.436], ["Ga", 0.0, 0.8333, 0.436], ["Ga", 1.0, 0.3333, 0.436], ["N", 0.0, 0.5, 0.4222], ["N", 0.1667, 0.8333, 0.4222], ["N", 0.0, 0.0, 0.4222], ["N", 0.1667, 0.3333, 0.4222], ["N", 0.3333, 0.6667, 0.4222], ["N", 0.3333, 0.1667, 0.4222], ["N", 0.5, 0.5, 0.4222], ["N", 0.6667, 0.8333, 0.4222], ["N", 0.5, 0.0, 0.4222], ["N", 0.6667, 0.3333, 0.4222], ["N", 0.8333, 0.6667, 0.4222], ["N", 0.8333, 0.1667, 0.4222], ["Ga", 0.0, 0.5, 0.3801], ["Ga", 0.1667, 0.8333, 0.3801], ["Ga", 0.0, 0.0, 0.3801], ["Ga", 0.1667, 0.3333, 0.3801], ["Ga", 0.3333, 0.6667, 0.3801], ["Ga", 0.3333, 0.1667, 0.3801], ["Ga", 0.5, 0.5, 0.3801], ["Ga", 0.6667, 0.8333, 0.3801], ["Ga", 0.5, 0.0, 0.3801], ["Ga", 0.6667, 0.3333, 0.3801], ["Ga", 0.8333, 0.6667, 0.3801], ["Ga", 0.8333, 0.1667, 0.3801], ["N", 0.1667, 0.6667, 0.3664], ["N", 0.3333, 1.0, 0.3664], ["N", 0.1667, 0.1667, 0.3664], ["N", 0.3333, 0.5, 0.3664], ["N", 0.5, 0.8333, 0.3664], ["N", 0.5, 0.3333, 0.3664], ["N", 0.6667, 0.6667, 0.3664], ["N", 0.8333, 1.0, 0.3664], ["N", 0.6667, 0.1667, 0.3664], ["N", 0.8333, 0.5, 0.3664], ["N", 0.0, 0.8333, 0.3664], ["N", 1.0, 0.3333, 0.3664], ["H", 0.3333, 1.0, 0.3444], ["H", 0.1667, 0.1667, 0.3444], ["H", 0.3333, 0.5, 0.3444], ["H", 0.5, 0.8333, 0.3444], ["H", 0.6667, 0.6667, 0.3444], ["H", 0.6667, 0.1667, 0.3444], ["H", 0.8333, 0.5, 0.3444], ["H", 0.0, 0.8333, 0.3444], ["H", 1.0, 0.3333, 0.3444], ["Ga", 0.0065, 0.5078, 0.9964], ["Ga", 0.1626, 0.8391, 0.9982], ["Ga", 0.0049, 0.0119, 0.9998], ["Ga", 0.1693, 0.335, 0.0094], ["Ga", 0.3406, 0.6673, 0.9996], ["Ga", 0.3369, 0.166, 0.0029], ["Ga", 0.504, 0.4988, 0.0051], ["Ga", 0.6723, 0.8371, 0.9973], ["Ga", 0.4973, 0.995, 0.9982], ["Ga", 0.67, 0.3327, 0.0047], ["Ga", 0.8361, 0.6676, 0.0001], ["Ga", 0.8371, 0.1715, 0.9994], ["N", 0.1724, 0.6729, 0.0121], ["N", 0.3336, 0.9987, 0.0137], ["N", 0.1735, 0.1701, 0.0157], ["N", 0.3372, 0.5011, 0.0154], ["N", 0.5054, 0.8334, 0.0134], ["N", 0.5022, 0.3317, 0.0168], ["N", 0.669, 0.6696, 0.0136], ["N", 0.8352, 0.0044, 0.0134], ["N", 0.6661, 0.1627, 0.0136], ["N", 0.8388, 0.5011, 0.014], ["N", 0.9989, 0.84, 0.0136], ["N", 0.0038, 0.3398, 0.0136], ["Ga", 0.1673, 0.6678, 0.0546], ["Ga", 0.3335, 0.9983, 0.0557], ["Ga", 0.1669, 0.1646, 0.0577], ["Ga", 0.3352, 0.5026, 0.0578], ["Ga", 0.5016, 0.8338, 0.0552], ["Ga", 0.5, 0.3325, 0.0579], ["Ga", 0.6688, 0.6693, 0.0559], ["Ga", 0.833, 0.9999, 0.0553], ["Ga", 0.6659, 0.1644, 0.0559], ["Ga", 0.8353, 0.5013, 0.056], ["Ga", 0.0005, 0.8343, 0.0555], ["Ga", 0.9976, 0.3344, 0.0565], ["N", 0.0, 0.5, 0.0696], ["N", 0.1667, 0.8333, 0.0696], ["N", 0.0, 0.0, 0.0696], ["N", 0.1667, 0.3333, 0.0696], ["N", 0.3333, 0.6667, 0.0696], ["N", 0.3333, 0.1667, 0.0696], ["N", 0.5, 0.5, 0.0696], ["N", 0.6667, 0.8333, 0.0696], ["N", 0.5, 0.0, 0.0696], ["N", 0.6667, 0.3333, 0.0696], ["N", 0.8333, 0.6667, 0.0696], ["N", 0.8333, 0.1667, 0.0696], ["Ga", 0.0, 0.5, 0.1118], ["Ga", 0.1667, 0.8333, 0.1118], ["Ga", 0.0, 0.0, 0.1118], ["Ga", 0.1667, 0.3333, 0.1118], ["Ga", 0.3333, 0.6667, 0.1118], ["Ga", 0.3333, 0.1667, 0.1118], ["Ga", 0.5, 0.5, 0.1118], ["Ga", 0.6667, 0.8333, 0.1118], ["Ga", 0.5, 0.0, 0.1118], ["Ga", 0.6667, 0.3333, 0.1118], ["Ga", 0.8333, 0.6667, 0.1118], ["Ga", 0.8333, 0.1667, 0.1118], ["N", 0.1667, 0.6667, 0.1255], ["N", 0.3333, 1.0, 0.1255], ["N", 0.1667, 0.1667, 0.1255], ["N", 0.3333, 0.5, 0.1255], ["N", 0.5, 0.8333, 0.1255], ["N", 0.5, 0.3333, 0.1255], ["N", 0.6667, 0.6667, 0.1255], ["N", 0.8333, 1.0, 0.1255], ["N", 0.6667, 0.1667, 0.1255], ["N", 0.8333, 0.5, 0.1255], ["N", 0.0, 0.8333, 0.1255], ["N", 1.0, 0.3333, 0.1255], ["Ga", 0.1667, 0.6667, 0.1676], ["Ga", 0.3333, 1.0, 0.1676], ["Ga", 0.1667, 0.1667, 0.1676], ["Ga", 0.3333, 0.5, 0.1676], ["Ga", 0.5, 0.8333, 0.1676], ["Ga", 0.5, 0.3333, 0.1676], ["Ga", 0.6667, 0.6667, 0.1676], ["Ga", 0.8333, 1.0, 0.1676], ["Ga", 0.6667, 0.1667, 0.1676], ["Ga", 0.8333, 0.5, 0.1676], ["Ga", 0.0, 0.8333, 0.1676], ["Ga", 1.0, 0.3333, 0.1676], ["N", 0.0, 0.5, 0.1814], ["N", 0.1667, 0.8333, 0.1814], ["N", 0.0, 0.0, 0.1814], ["N", 0.1667, 0.3333, 0.1814], ["N", 0.3333, 0.6667, 0.1814], ["N", 0.3333, 0.1667, 0.1814], ["N", 0.5, 0.5, 0.1814], ["N", 0.6667, 0.8333, 0.1814], ["N", 0.5, 0.0, 0.1814], ["N", 0.6667, 0.3333, 0.1814], ["N", 0.8333, 0.6667, 0.1814], ["N", 0.8333, 0.1667, 0.1814], ["Ga", 0.0, 0.5, 0.2235], ["Ga", 0.1667, 0.8333, 0.2235], ["Ga", 0.0, 0.0, 0.2235], ["Ga", 0.1667, 0.3333, 0.2235], ["Ga", 0.3333, 0.6667, 0.2235], ["Ga", 0.3333, 0.1667, 0.2235], ["Ga", 0.5, 0.5, 0.2235], ["Ga", 0.6667, 0.8333, 0.2235], ["Ga", 0.5, 0.0, 0.2235], ["Ga", 0.6667, 0.3333, 0.2235], ["Ga", 0.8333, 0.6667, 0.2235], ["Ga", 0.8333, 0.1667, 0.2235], ["N", 0.1667, 0.6667, 0.2373], ["N", 0.3333, 1.0, 0.2373], ["N", 0.1667, 0.1667, 0.2373], ["N", 0.3333, 0.5, 0.2373], ["N", 0.5, 0.8333, 0.2373], ["N", 0.5, 0.3333, 0.2373], ["N", 0.6667, 0.6667, 0.2373], ["N", 0.8333, 1.0, 0.2373], ["N", 0.6667, 0.1667, 0.2373], ["N", 0.8333, 0.5, 0.2373], ["N", 0.0, 0.8333, 0.2373], ["N", 1.0, 0.3333, 0.2373], ["H", 0.3333, 1.0, 0.2592], ["H", 0.1667, 0.1667, 0.2592], ["H", 0.3333, 0.5, 0.2592], ["H", 0.5, 0.8333, 0.2592], ["H", 0.6667, 0.6667, 0.2592], ["H", 0.6667, 0.1667, 0.2592], ["H", 0.8333, 0.5, 0.2592], ["H", 0.0, 0.8333, 0.2592], ["H", 1.0, 0.3333, 0.2592], ["O", 0.9251, 0.6906, 0.8332], ["O", 0.7427, 0.6786, 0.9104], ["La", 0.171, 0.6469, 0.6835], ["O", 0.5921, 0.0475, 0.8828], ["P", 0.9257, 0.6917, 0.7178], ["O", 0.6779, 0.1193, 0.7726], ["O", 0.5041, 0.8161, 0.9064], ["O", 0.6505, 0.9155, 0.7212], ["O", 0.6827, 0.5584, 0.8048], ["O", 0.1577, 0.8782, 0.8004], ["P", 0.0344, 0.2281, 0.803], ["La", 0.3098, 0.1478, 0.8006], ["O", 0.7642, 0.8925, 0.7678], ["O", 0.4821, 0.9663, 0.9594], ["La", 0.8332, 0.4485, 0.8319], ["O", 0.0837, 0.7748, 0.7135], ["O", 0.0424, 0.6402, 0.9002], ["P", 0.2622, 0.1827, 0.726], ["O", 0.1327, 0.7878, 0.6455], ["La", 0.4204, 0.3001, 0.8749], ["O", 0.1458, 0.854, 0.9592], ["O", 0.2472, 0.0885, 0.8487], ["La", 0.5315, 0.8267, 0.6717], ["O", 0.2115, 0.1036, 0.7544], ["O", 0.1239, 0.3197, 0.6413], ["O", 0.8782, 0.6872, 0.7493], ["La", 0.3038, 0.5565, 0.7486], ["O", 0.2536, 0.7689, 0.7643], ["O", 0.7077, 0.4542, 0.8679], ["La", 0.9392, 0.8756, 0.9331], ["O", 0.861, 0.5351, 0.709], ["La", 0.9133, 0.8223, 0.7918], ["P", 0.482, 0.8942, 0.8805], ["O", 0.6554, 0.2163, 0.7158], ["La", 0.0211, 0.0906, 0.8624], ["O", 0.4526, 0.4586, 0.7772], ["O", 0.1997, 0.2609, 0.8916], ["O", 0.3328, 0.8688, 0.886], ["La", 0.5267, 0.6305, 0.9279], ["O", 0.3583, 0.134, 0.7117], ["P", 0.4995, 0.3249, 0.9533], ["O", 0.9968, 0.9782, 0.6427], ["La", 0.3338, 0.4014, 0.6755], ["O", 0.8957, 0.1791, 0.8198], ["O", 0.9948, 0.8863, 0.8822], ["La", 0.5497, 0.2041, 0.6713], ["O", 0.9057, 0.071, 0.9085], ["O", 0.1458, 0.156, 0.7048], ["O", 0.3538, 0.5929, 0.7013], ["La", 0.1388, 0.8339, 0.8557], ["O", 0.4944, 0.4549, 0.9652], ["O", 0.4069, 0.9637, 0.7981], ["O", 0.2424, 0.7199, 0.8182], ["P", 0.6387, 0.821, 0.7465], ["La", 0.6547, 0.9469, 0.8104], ["La", 0.1318, 0.9655, 0.6735], ["O", 0.6937, 0.8444, 0.9574], ["O", 0.0598, 0.0995, 0.8037], ["La", 0.311, 0.5552, 0.8487], ["O", 0.3661, 0.1938, 0.9622], ["O", 0.6836, 0.7937, 0.6432], ["O", 0.491, 0.8252, 0.8527], ["P", 0.6538, 0.2363, 0.7838], ["O", 0.5341, 0.0123, 0.6447], ["O", 0.5236, 0.2289, 0.7695], ["La", 0.6859, 0.0369, 0.9319], ["O", 0.0059, 0.3382, 0.685], ["P", 0.5265, 0.5115, 0.8058], ["O", 0.4484, 0.3855, 0.8269], ["La", 0.2599, 0.7587, 0.9371], ["O", 0.5141, 0.8068, 0.7653], ["O", 0.8636, 0.759, 0.698], ["O", 0.8521, 0.2022, 0.9606], ["P", 0.9929, 0.3255, 0.6526], ["La", 0.822, 0.5012, 0.9287], ["O", 0.6329, 0.2257, 0.8166], ["O", 0.4949, 0.5028, 0.6412], ["O", 0.3344, 0.1695, 0.6471], ["La", 0.895, 0.3185, 0.7319], ["O", 0.3548, 0.6397, 0.961], ["La", 0.4636, 0.994, 0.737], ["O", 0.0157, 0.5228, 0.9575], ["O", 0.0625, 0.5171, 0.8571], ["O", 0.834, 0.6573, 0.9613], ["O", 0.5666, 0.4416, 0.6918], ["O", 0.0361, 0.0767, 0.9624], ["P", 0.0617, 0.5159, 0.8901], ["O", 0.512, 0.6342, 0.8176], ["O", 0.6067, 0.6753, 0.7378], ["O", 0.943, 0.3787, 0.9021], ["La", 0.7323, 0.6821, 0.8615], ["O", 0.1555, 0.3388, 0.8222], ["O", 0.8568, 0.1991, 0.6423], ["P", 0.2659, 0.8255, 0.7942], ["O", 0.3461, 0.3435, 0.73], ["O", 0.6925, 0.3853, 0.6416], ["La", 0.0638, 0.2659, 0.932], ["O", 0.526, 0.3523, 0.9214], ["O", 0.102, 0.5112, 0.7313], ["La", 0.721, 0.6019, 0.6596], ["O", 0.2052, 0.5426, 0.9007], ["O", 0.6338, 0.3267, 0.9643], ["O", 0.8046, 0.8826, 0.8308], ["O", 0.0054, 0.4654, 0.6417], ["O", 0.3725, 0.871, 0.6979], ["O", 0.7823, 0.3789, 0.7761], ["La", 0.6188, 0.4544, 0.7377], ["O", 0.0369, 0.2843, 0.7731], ["O", 0.3297, 0.6602, 0.6457], ["O", 0.4708, 0.539, 0.879]]}, "structure_after_r2scan": {"lattice_angstrom": [[9.567, 5.524, 0.0], [-9.567, 5.524, 0.0], [0.0, 0.0, 46.48]], "sites_fractional": [["Ga", 0.0032, 0.4988, 0.6016], ["Ga", 0.1629, 0.8258, 0.6069], ["Ga", 0.9978, 0.9997, 0.6046], ["Ga", 0.1627, 0.3301, 0.6007], ["Ga", 0.333, 0.6657, 0.6062], ["Ga", 0.3307, 0.1636, 0.607], ["Ga", 0.4931, 0.4937, 0.6027], ["Ga", 0.6691, 0.8281, 0.6053], ["Ga", 0.5021, 0.9986, 0.6056], ["Ga", 0.6673, 0.3374, 0.6036], ["Ga", 0.8379, 0.669, 0.5931], ["Ga", 0.8299, 0.1646, 0.6019], ["N", 0.1679, 0.6654, 0.59], ["N", 0.3309, 0.9954, 0.5922], ["N", 0.1669, 0.1652, 0.5901], ["N", 0.3294, 0.4991, 0.5896], ["N", 0.5021, 0.8309, 0.591], ["N", 0.4963, 0.3283, 0.5898], ["N", 0.665, 0.6605, 0.5888], ["N", 0.8304, 0.9979, 0.59], ["N", 0.6658, 0.1692, 0.59], ["N", 0.8376, 0.5002, 0.5887], ["N", 0.0043, 0.8362, 0.5888], ["N", 0.9969, 0.3305, 0.5878], ["Ga", 0.1681, 0.6678, 0.5484], ["Ga", 0.3333, 0.9997, 0.5496], ["Ga", 0.1678, 0.1664, 0.5483], ["Ga", 0.3326, 0.5009, 0.5479], ["Ga", 0.4999, 0.8332, 0.5491], ["Ga", 0.4984, 0.3316, 0.5483], ["Ga", 0.6638, 0.6663, 0.5467], ["Ga", 0.8328, 0.9994, 0.5482], ["Ga", 0.6657, 0.1662, 0.5482], ["Ga", 0.8336, 0.4973, 0.5464], ["Ga", 0.0044, 0.8371, 0.547], ["Ga", 0.9996, 0.3326, 0.5468], ["N", 0.0, 0.5, 0.534], ["N", 0.1667, 0.8333, 0.534], ["N", 0.0, 0.0, 0.534], ["N", 0.1667, 0.3333, 0.534], ["N", 0.3333, 0.6667, 0.534], ["N", 0.3333, 0.1667, 0.534], ["N", 0.5, 0.5, 0.534], ["N", 0.6667, 0.8333, 0.534], ["N", 0.5, 0.0, 0.534], ["N", 0.6667, 0.3333, 0.534], ["N", 0.8333, 0.6667, 0.534], ["N", 0.8333, 0.1667, 0.534], ["Ga", 0.0, 0.5, 0.4919], ["Ga", 0.1667, 0.8333, 0.4919], ["Ga", 0.0, 0.0, 0.4919], ["Ga", 0.1667, 0.3333, 0.4919], ["Ga", 0.3333, 0.6667, 0.4919], ["Ga", 0.3333, 0.1667, 0.4919], ["Ga", 0.5, 0.5, 0.4919], ["Ga", 0.6667, 0.8333, 0.4919], ["Ga", 0.5, 0.0, 0.4919], ["Ga", 0.6667, 0.3333, 0.4919], ["Ga", 0.8333, 0.6667, 0.4919], ["Ga", 0.8333, 0.1667, 0.4919], ["N", 0.1667, 0.6667, 0.4781], ["N", 0.3333, 1.0, 0.4781], ["N", 0.1667, 0.1667, 0.4781], ["N", 0.3333, 0.5, 0.4781], ["N", 0.5, 0.8333, 0.4781], ["N", 0.5, 0.3333, 0.4781], ["N", 0.6667, 0.6667, 0.4781], ["N", 0.8333, 1.0, 0.4781], ["N", 0.6667, 0.1667, 0.4781], ["N", 0.8333, 0.5, 0.4781], ["N", 0.0, 0.8333, 0.4781], ["N", 1.0, 0.3333, 0.4781], ["Ga", 0.1667, 0.6667, 0.436], ["Ga", 0.3333, 1.0, 0.436], ["Ga", 0.1667, 0.1667, 0.436], ["Ga", 0.3333, 0.5, 0.436], ["Ga", 0.5, 0.8333, 0.436], ["Ga", 0.5, 0.3333, 0.436], ["Ga", 0.6667, 0.6667, 0.436], ["Ga", 0.8333, 1.0, 0.436], ["Ga", 0.6667, 0.1667, 0.436], ["Ga", 0.8333, 0.5, 0.436], ["Ga", 0.0, 0.8333, 0.436], ["Ga", 1.0, 0.3333, 0.436], ["N", 0.0, 0.5, 0.4222], ["N", 0.1667, 0.8333, 0.4222], ["N", 0.0, 0.0, 0.4222], ["N", 0.1667, 0.3333, 0.4222], ["N", 0.3333, 0.6667, 0.4222], ["N", 0.3333, 0.1667, 0.4222], ["N", 0.5, 0.5, 0.4222], ["N", 0.6667, 0.8333, 0.4222], ["N", 0.5, 0.0, 0.4222], ["N", 0.6667, 0.3333, 0.4222], ["N", 0.8333, 0.6667, 0.4222], ["N", 0.8333, 0.1667, 0.4222], ["Ga", 0.0, 0.5, 0.3801], ["Ga", 0.1667, 0.8333, 0.3801], ["Ga", 0.0, 0.0, 0.3801], ["Ga", 0.1667, 0.3333, 0.3801], ["Ga", 0.3333, 0.6667, 0.3801], ["Ga", 0.3333, 0.1667, 0.3801], ["Ga", 0.5, 0.5, 0.3801], ["Ga", 0.6667, 0.8333, 0.3801], ["Ga", 0.5, 0.0, 0.3801], ["Ga", 0.6667, 0.3333, 0.3801], ["Ga", 0.8333, 0.6667, 0.3801], ["Ga", 0.8333, 0.1667, 0.3801], ["N", 0.1667, 0.6667, 0.3664], ["N", 0.3333, 1.0, 0.3664], ["N", 0.1667, 0.1667, 0.3664], ["N", 0.3333, 0.5, 0.3664], ["N", 0.5, 0.8333, 0.3664], ["N", 0.5, 0.3333, 0.3664], ["N", 0.6667, 0.6667, 0.3664], ["N", 0.8333, 1.0, 0.3664], ["N", 0.6667, 0.1667, 0.3664], ["N", 0.8333, 0.5, 0.3664], ["N", 0.0, 0.8333, 0.3664], ["N", 1.0, 0.3333, 0.3664], ["H", 0.3333, 1.0, 0.3444], ["H", 0.1667, 0.1667, 0.3444], ["H", 0.3333, 0.5, 0.3444], ["H", 0.5, 0.8333, 0.3444], ["H", 0.6667, 0.6667, 0.3444], ["H", 0.6667, 0.1667, 0.3444], ["H", 0.8333, 0.5, 0.3444], ["H", 0.0, 0.8333, 0.3444], ["H", 1.0, 0.3333, 0.3444], ["Ga", 0.0061, 0.5068, 0.9951], ["Ga", 0.1597, 0.84, 0.9981], ["Ga", 0.003, 0.0135, 0.9993], ["Ga", 0.1679, 0.334, 0.0087], ["Ga", 0.3378, 0.6669, 0.9994], ["Ga", 0.3356, 0.1658, 0.0029], ["Ga", 0.5023, 0.4986, 0.0045], ["Ga", 0.6697, 0.837, 0.9973], ["Ga", 0.4923, 0.9929, 0.9985], ["Ga", 0.6692, 0.3328, 0.0033], ["Ga", 0.8348, 0.6677, 0.9985], ["Ga", 0.8331, 0.1703, 0.9995], ["N", 0.1701, 0.6732, 0.0119], ["N", 0.3305, 0.9986, 0.014], ["N", 0.1725, 0.1697, 0.0157], ["N", 0.3358, 0.5006, 0.0153], ["N", 0.503, 0.8324, 0.0136], ["N", 0.502, 0.3322, 0.0163], ["N", 0.6678, 0.6689, 0.0132], ["N", 0.8327, 0.0041, 0.0136], ["N", 0.6621, 0.1624, 0.0136], ["N", 0.8381, 0.5012, 0.0129], ["N", 0.9957, 0.8402, 0.0133], ["N", 0.0021, 0.3384, 0.0134], ["Ga", 0.1667, 0.6678, 0.0543], ["Ga", 0.333, 0.9983, 0.0557], ["Ga", 0.1668, 0.1646, 0.0575], ["Ga", 0.335, 0.5024, 0.0574], ["Ga", 0.5012, 0.8336, 0.0551], ["Ga", 0.5003, 0.3327, 0.0574], ["Ga", 0.6688, 0.6693, 0.0554], ["Ga", 0.8326, 0.9998, 0.0552], ["Ga", 0.6652, 0.1647, 0.0556], ["Ga", 0.8353, 0.5014, 0.0552], ["Ga", 0.9996, 0.8342, 0.0551], ["Ga", 0.9975, 0.3345, 0.0561], ["N", 0.0, 0.5, 0.0696], ["N", 0.1667, 0.8333, 0.0696], ["N", 0.0, 0.0, 0.0696], ["N", 0.1667, 0.3333, 0.0696], ["N", 0.3333, 0.6667, 0.0696], ["N", 0.3333, 0.1667, 0.0696], ["N", 0.5, 0.5, 0.0696], ["N", 0.6667, 0.8333, 0.0696], ["N", 0.5, 0.0, 0.0696], ["N", 0.6667, 0.3333, 0.0696], ["N", 0.8333, 0.6667, 0.0696], ["N", 0.8333, 0.1667, 0.0696], ["Ga", 0.0, 0.5, 0.1118], ["Ga", 0.1667, 0.8333, 0.1118], ["Ga", 0.0, 0.0, 0.1118], ["Ga", 0.1667, 0.3333, 0.1118], ["Ga", 0.3333, 0.6667, 0.1118], ["Ga", 0.3333, 0.1667, 0.1118], ["Ga", 0.5, 0.5, 0.1118], ["Ga", 0.6667, 0.8333, 0.1118], ["Ga", 0.5, 0.0, 0.1118], ["Ga", 0.6667, 0.3333, 0.1118], ["Ga", 0.8333, 0.6667, 0.1118], ["Ga", 0.8333, 0.1667, 0.1118], ["N", 0.1667, 0.6667, 0.1255], ["N", 0.3333, 1.0, 0.1255], ["N", 0.1667, 0.1667, 0.1255], ["N", 0.3333, 0.5, 0.1255], ["N", 0.5, 0.8333, 0.1255], ["N", 0.5, 0.3333, 0.1255], ["N", 0.6667, 0.6667, 0.1255], ["N", 0.8333, 1.0, 0.1255], ["N", 0.6667, 0.1667, 0.1255], ["N", 0.8333, 0.5, 0.1255], ["N", 0.0, 0.8333, 0.1255], ["N", 1.0, 0.3333, 0.1255], ["Ga", 0.1667, 0.6667, 0.1676], ["Ga", 0.3333, 1.0, 0.1676], ["Ga", 0.1667, 0.1667, 0.1676], ["Ga", 0.3333, 0.5, 0.1676], ["Ga", 0.5, 0.8333, 0.1676], ["Ga", 0.5, 0.3333, 0.1676], ["Ga", 0.6667, 0.6667, 0.1676], ["Ga", 0.8333, 1.0, 0.1676], ["Ga", 0.6667, 0.1667, 0.1676], ["Ga", 0.8333, 0.5, 0.1676], ["Ga", 0.0, 0.8333, 0.1676], ["Ga", 1.0, 0.3333, 0.1676], ["N", 0.0, 0.5, 0.1814], ["N", 0.1667, 0.8333, 0.1814], ["N", 0.0, 0.0, 0.1814], ["N", 0.1667, 0.3333, 0.1814], ["N", 0.3333, 0.6667, 0.1814], ["N", 0.3333, 0.1667, 0.1814], ["N", 0.5, 0.5, 0.1814], ["N", 0.6667, 0.8333, 0.1814], ["N", 0.5, 0.0, 0.1814], ["N", 0.6667, 0.3333, 0.1814], ["N", 0.8333, 0.6667, 0.1814], ["N", 0.8333, 0.1667, 0.1814], ["Ga", 0.0, 0.5, 0.2235], ["Ga", 0.1667, 0.8333, 0.2235], ["Ga", 0.0, 0.0, 0.2235], ["Ga", 0.1667, 0.3333, 0.2235], ["Ga", 0.3333, 0.6667, 0.2235], ["Ga", 0.3333, 0.1667, 0.2235], ["Ga", 0.5, 0.5, 0.2235], ["Ga", 0.6667, 0.8333, 0.2235], ["Ga", 0.5, 0.0, 0.2235], ["Ga", 0.6667, 0.3333, 0.2235], ["Ga", 0.8333, 0.6667, 0.2235], ["Ga", 0.8333, 0.1667, 0.2235], ["N", 0.1667, 0.6667, 0.2373], ["N", 0.3333, 1.0, 0.2373], ["N", 0.1667, 0.1667, 0.2373], ["N", 0.3333, 0.5, 0.2373], ["N", 0.5, 0.8333, 0.2373], ["N", 0.5, 0.3333, 0.2373], ["N", 0.6667, 0.6667, 0.2373], ["N", 0.8333, 1.0, 0.2373], ["N", 0.6667, 0.1667, 0.2373], ["N", 0.8333, 0.5, 0.2373], ["N", 0.0, 0.8333, 0.2373], ["N", 1.0, 0.3333, 0.2373], ["H", 0.3333, 1.0, 0.2592], ["H", 0.1667, 0.1667, 0.2592], ["H", 0.3333, 0.5, 0.2592], ["H", 0.5, 0.8333, 0.2592], ["H", 0.6667, 0.6667, 0.2592], ["H", 0.6667, 0.1667, 0.2592], ["H", 0.8333, 0.5, 0.2592], ["H", 0.0, 0.8333, 0.2592], ["H", 1.0, 0.3333, 0.2592], ["O", 0.9126, 0.7018, 0.8315], ["O", 0.7258, 0.6821, 0.9101], ["La", 0.1668, 0.6484, 0.6837], ["O", 0.5675, 0.0534, 0.8852], ["P", 0.9194, 0.6962, 0.7178], ["O", 0.6803, 0.1289, 0.77], ["O", 0.4938, 0.8182, 0.9059], ["O", 0.6332, 0.9078, 0.7219], ["O", 0.6738, 0.5603, 0.8017], ["O", 0.1536, 0.8883, 0.8012], ["P", 0.0431, 0.2517, 0.8045], ["La", 0.306, 0.1574, 0.801], ["O", 0.756, 0.8999, 0.7678], ["O", 0.4662, 0.9591, 0.9601], ["La", 0.8237, 0.4589, 0.8313], ["O", 0.0774, 0.7768, 0.7131], ["O", 0.0305, 0.6476, 0.9006], ["P", 0.2551, 0.1813, 0.7267], ["O", 0.1216, 0.7869, 0.645], ["La", 0.3811, 0.2984, 0.8767], ["O", 0.138, 0.8525, 0.9594], ["O", 0.2258, 0.0923, 0.8498], ["La", 0.5284, 0.829, 0.6722], ["O", 0.2064, 0.1, 0.7549], ["O", 0.126, 0.3244, 0.6411], ["O", 0.8732, 0.6966, 0.7492], ["La", 0.2907, 0.5538, 0.7499], ["O", 0.2435, 0.7731, 0.7652], ["O", 0.729, 0.4819, 0.8711], ["La", 0.9225, 0.8821, 0.9327], ["O", 0.8519, 0.5389, 0.7092], ["La", 0.9106, 0.8381, 0.7909], ["P", 0.471, 0.8983, 0.8805], ["O", 0.6526, 0.2155, 0.7146], ["La", 0.9979, 0.0944, 0.8627], ["O", 0.4283, 0.4404, 0.7804], ["O", 0.1725, 0.2583, 0.8944], ["O", 0.3145, 0.8525, 0.8835], ["La", 0.5125, 0.6319, 0.9278], ["O", 0.3504, 0.134, 0.7114], ["P", 0.4932, 0.3234, 0.9529], ["O", 0.9944, 0.9839, 0.6424], ["La", 0.3277, 0.3994, 0.6772], ["O", 0.9021, 0.2037, 0.8203], ["O", 0.97, 0.8869, 0.8819], ["La", 0.5418, 0.2011, 0.6717], ["O", 0.8826, 0.075, 0.9088], ["O", 0.1377, 0.1545, 0.7057], ["O", 0.3464, 0.5922, 0.7018], ["La", 0.1216, 0.8393, 0.856], ["O", 0.4871, 0.4534, 0.9644], ["O", 0.4029, 0.9736, 0.7974], ["O", 0.2405, 0.7329, 0.8193], ["P", 0.6249, 0.8208, 0.7483], ["La", 0.6548, 0.971, 0.8101], ["La", 0.1245, 0.9656, 0.6739], ["O", 0.6858, 0.8463, 0.9575], ["O", 0.0594, 0.1187, 0.8029], ["La", 0.3027, 0.5804, 0.8493], ["O", 0.3624, 0.1915, 0.9623], ["O", 0.6761, 0.79, 0.6431], ["O", 0.4988, 0.8437, 0.8524], ["P", 0.6534, 0.2423, 0.7826], ["O", 0.5356, 0.0143, 0.6441], ["O", 0.5195, 0.2318, 0.7695], ["La", 0.6682, 0.0359, 0.9325], ["O", 0.0051, 0.3378, 0.6849], ["P", 0.5173, 0.5032, 0.8072], ["O", 0.4657, 0.3795, 0.8291], ["La", 0.2414, 0.7486, 0.9373], ["O", 0.5038, 0.8106, 0.7674], ["O", 0.8591, 0.7636, 0.6974], ["O", 0.8337, 0.2026, 0.9612], ["P", 0.9934, 0.3269, 0.6526], ["La", 0.795, 0.5058, 0.9229], ["O", 0.6408, 0.2249, 0.8154], ["O", 0.4857, 0.4969, 0.6414], ["O", 0.3282, 0.1648, 0.6466], ["La", 0.8869, 0.3239, 0.7314], ["O", 0.3449, 0.6346, 0.961], ["La", 0.4534, 0.9943, 0.7373], ["O", 0.0254, 0.5167, 0.9564], ["O", 0.0514, 0.5322, 0.8565], ["O", 0.829, 0.6608, 0.9597], ["O", 0.5593, 0.4419, 0.6931], ["O", 0.0278, 0.0839, 0.9627], ["P", 0.0452, 0.522, 0.8895], ["O", 0.4997, 0.6217, 0.8201], ["O", 0.592, 0.673, 0.741], ["O", 0.9216, 0.3841, 0.8999], ["La", 0.7213, 0.693, 0.8605], ["O", 0.1639, 0.3535, 0.8253], ["O", 0.8591, 0.2002, 0.6419], ["P", 0.2611, 0.8355, 0.7948], ["O", 0.3385, 0.342, 0.731], ["O", 0.6878, 0.3845, 0.6416], ["La", 0.0422, 0.2783, 0.9325], ["O", 0.5128, 0.346, 0.9207], ["O", 0.0958, 0.5163, 0.7301], ["La", 0.7119, 0.5968, 0.661], ["O", 0.1848, 0.5396, 0.9003], ["O", 0.6307, 0.3297, 0.9629], ["O", 0.7996, 0.8988, 0.8305], ["O", 0.0044, 0.4662, 0.6417], ["O", 0.3671, 0.8776, 0.6967], ["O", 0.7763, 0.3875, 0.7744], ["La", 0.6123, 0.4616, 0.7401], ["O", 0.0541, 0.3201, 0.7755], ["O", 0.3287, 0.6669, 0.6453], ["O", 0.4486, 0.5396, 0.8801]]}, "definitions": "The barrier for holes is the channel's valence edge less the insulator's, and that for electrons is the insulator's conduction edge less the channel's. By our own rule, the glass's valence edge passes over one filled level for every 20 anions, which in oxides usually puts it 0.2 to 0.7 eV under the highest, and with nitrogen can put it further. Its conduction edge passes over up to as many empty levels that are spread over fewer than ten atoms.", "run_times": ["r²SCAN and HSE06 on the channel's crystal (4 atoms): 11 s on 16 vCPUs (Intel Xeon).", "melt, quench and vibrations of the glass with PET-MAD, 6 runs (95 atoms): 1,522 to 2,296 s each on 4 vCPUs (AMD EPYC).", "r²SCAN relaxation of the glass in the DFT code, 6 runs (95 atoms): 286 to 818 s each on 16 vCPUs (AMD EPYC).", "levels of the glass in the DFT code, once with HSE06 and twice with dielectric-dependent PBE0, 6 runs (95 atoms): 222 to 416 s each on 16 vCPUs (AMD EPYC, Intel Xeon).", "melt and quench of the insulator on the channel with PET-MAD, 10 runs (278 atoms): 1,310 to 2,300 s each on 16 vCPUs (AMD EPYC).", "r²SCAN relaxation of the stack in the DFT code, 10 runs (368 atoms): 522 to 1,281 s each on 16 vCPUs (Intel Xeon)."]}